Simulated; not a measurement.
{"formula": "Ba2V2O7", "space_group": "P-1", "property": "relaxed structure and formation energy", "method": {"name": "r²SCAN", "program": "dft", "known_error": "On oxides and halides in our tests, it missed measured formation enthalpies by 0.07 eV per atom and volumes by 1% on average. Its competing phases and elements may have used one too. Put on one zero, their energies agreed within 0.13 meV per atom in nine of ten, but about one magnetic run in fifty ended in another state."}, "notes": ["A learned potential took the relaxation's first steps, and DFT finished it. No distortion of lower symmetry was looked for, except any that an order of spins or orbitals brings, so the crystal may be unstable against one.", "The hull is built from a list of measured and predicted phases of these elements, in the same method. Most of those were relaxed by a learned potential and then loosely by DFT, which in a few left the potential's cell as it was.", "In our tests the cohesive energies of 22 transition metals missed by 0.4 eV per atom on average, and a compound carries its elements' errors in proportion.", "A label such as Ba1 counts that element's sites, in the structure's order.", "The formation energy is relative to bcc Ba, bcc V and O₂ molecules.", "The relaxed crystal is itself among the listed phases, one from the Materials Project.", "In our tests on thirteen oxides of pentavalent V, the gap in r²SCAN was from 13% narrower than the measured one to 30% wider, and more often wider."], "caution": "Some of these results are doubtful; see the notes after them.", "structure": {"cell": {"a": 7.336, "b": 7.344, "c": 13.572, "alpha": 80.76, "beta": 87.63, "gamma": 89.63}, "sites": [["Ba", "2i", 0.0862, 0.3308, 0.1575], ["Ba", "2i", 0.2289, 0.741, 0.3449], ["Ba", "2i", 0.3304, 0.2844, 0.8581], ["Ba", "2i", 0.3605, 0.8702, 0.6417], ["V", "2i", 0.1575, 0.8092, 0.0841], ["V", "2i", 0.1719, 0.1961, 0.4134], ["V", "2i", 0.2301, 0.401, 0.6035], ["V", "2i", 0.4331, 0.8027, 0.8943], ["O", "2i", 0.0049, 0.3233, 0.9541], ["O", "2i", 0.0076, 0.1195, 0.3478], ["O", "2i", 0.0563, 0.9516, 0.1535], ["O", "2i", 0.091, 0.2854, 0.5248], ["O", "2i", 0.0937, 0.4421, 0.7008], ["O", "2i", 0.2911, 0.6627, 0.1585], ["O", "2i", 0.2951, 0.3525, 0.3357], ["O", "2i", 0.2977, 0.9229, 0.9782], ["O", "2i", 0.2992, 0.6676, 0.8362], ["O", "2i", 0.3145, 0.0166, 0.4474], ["O", "2i", 0.3133, 0.5977, 0.5392], ["O", "2i", 0.3974, 0.2601, 0.6536], ["O", "2i", 0.3973, 0.3172, 0.0476], ["O", "2i", 0.4801, 0.033, 0.1957]], "relaxed_in": "r²SCAN", "before_relaxation": {"source": "a calculated one from the Materials Project", "space_group": "P-1", "cell": {"a": 7.363, "b": 7.365, "c": 13.639, "alpha": 80.7, "beta": 87.54, "gamma": 89.64}, "sites": [["Ba", "2i", 0.0861, 0.3304, 0.1579], ["Ba", "2i", 0.2294, 0.7422, 0.3444], ["Ba", "2i", 0.3293, 0.2839, 0.8579], ["Ba", "2i", 0.3608, 0.8689, 0.6418], ["V", "2i", 0.1582, 0.8094, 0.0836], ["V", "2i", 0.1711, 0.1967, 0.4139], ["V", "2i", 0.2294, 0.4003, 0.6034], ["V", "2i", 0.4335, 0.8027, 0.8943], ["O", "2i", 0.0038, 0.3239, 0.9549], ["O", "2i", 0.0075, 0.1187, 0.348], ["O", "2i", 0.0553, 0.9516, 0.1533], ["O", "2i", 0.0893, 0.2856, 0.525], ["O", "2i", 0.0935, 0.4431, 0.7011], ["O", "2i", 0.2924, 0.6627, 0.158], ["O", "2i", 0.295, 0.3542, 0.3361], ["O", "2i", 0.2983, 0.9238, 0.9779], ["O", "2i", 0.2989, 0.6675, 0.8364], ["O", "2i", 0.3142, 0.017, 0.4481], ["O", "2i", 0.3141, 0.5968, 0.5385], ["O", "2i", 0.3963, 0.2578, 0.6534], ["O", "2i", 0.3973, 0.3183, 0.0473], ["O", "2i", 0.4779, 0.0328, 0.196]]}}, "values": {"formation_energy_eV_per_atom": -3.049, "energy_above_hull_meV_per_atom": 0, "cohesive_energy_eV_per_atom": 6.08, "band_gap_eV": 3.92, "gap_is_direct": false, "least_direct_gap_eV": 3.95, "density_g_per_cm3": 4.5, "volume_Å3_per_atom": 16.39, "magnetic_order": "none", "dimensions_of_bonding": 3, "is_polar": false, "nearest_neighbours_Å": {"V–O": 1.67, "Ba–O": 2.65}, "neighbours": {"Ba1": "9 O at 2.68 to 3.00 Å [1 more O at 3.62 Å]", "Ba2": "10 O at 2.70 to 3.23 Å", "Ba3": "9 O (8 at 2.69 to 2.90 and 1 at 3.36 Å) [1 more O at 3.75 Å]", "Ba4": "8 O at 2.65 to 3.00 Å [1 more O at 3.67 Å]", "V1, V2, V3 and V4": "4 O at 1.67 to 1.82 Å [VO₄ tetrahedron, angles 106 to 115°]", "O1, O5, O6, O7, O9, O10 and O12": "1 V at 1.67 to 1.70 Å and 3 Ba at 2.70 to 3.00 Å", "O2 and O14": "1 V at 1.68 Å and 3 Ba (2 at 2.70 to 2.88 and 1 at 3.21 to 3.23 Å)", "O3": "1 V at 1.67 Å and 3 Ba (1 at 2.80, 1 at 3.11 and 1 at 3.36 Å)", "O4 and O8": "2 V at 1.81 to 1.82 Å (124 to 126° apart) and 1 Ba at 2.87 to 2.89 Å", "O11 and O13": "1 V at 1.67 Å and 2 Ba at 2.65 to 2.77 Å"}, "shortest_distances_of_other_pairs_Å": {"V–V": 3.22, "Ba–V": 3.45}, "lowest_mixture_of_other_formulas": [{"formula": "Ba3V4O13", "space_group": "C2/c", "share_of_atoms": 0.606, "formation_energy_eV_per_atom": -2.955, "structure_is_from": "the Materials Project"}, {"formula": "Ba3V2O8", "space_group": "R-3m", "share_of_atoms": 0.394, "formation_energy_eV_per_atom": -3.145, "structure_is_from": "the Materials Project"}], "energy_above_that_mixture_meV_per_atom": -19}, "measured": ["Measured: band gap 3.09 eV (powder, UV-visible absorption edge)."], "notes_on_the_results": {"notes": ["Through its 8 to 10 O, each Ba shares faces with 1 to 3 Ba, edges with 3 to 4 Ba and 2 to 3 V, and corners with 2 to 4 Ba and 4 to 5 V. Through their 4 O, V1 and V2 each share edges with 3 Ba, and corners with 4 Ba and 1 V (V–O–V 124 to 126°). Through their 4 O, V3 and V4 each share edges with 2 Ba, and corners with 5 Ba and 1 V (V–O–V 124 to 126°).", "Learned potentials relaxed some other structures of this formula and put them higher, and DFT didn't calculate them, so one may still be lower.", "No moments survive from a start with parallel spins.", "The band gap is indirect, from the zone-boundary point k = (0.5, 0.5, 0.5) to the zone-boundary point k = (0.5, 0, 0.5). The least direct gap lies at the zone-boundary point k = (0.5, 0, 0.5). Here k is in the reciprocal axes of the conventional cell."]}, "run_times": {"relaxation_and_ground_state": ["The learned potential PET-OMat, first guess at the structure, which DFT may not use (44 atoms): 13 s on 4 vCPUs (AMD EPYC).", "r²SCAN single point, 2 runs (44 atoms): 14 s (18 k-points, spin-polarised) and 22 s (60 k-points) on 16 vCPUs (AMD EPYC).", "r²SCAN relaxation (44 atoms, 18 k-points, 8 steps): 21 s on 16 vCPUs (AMD EPYC).", "r²SCAN single point with band energies, 3 runs (44 atoms, 18 k-points): from 16 s (bands at 15 k-points) to 51 s (bands at 96 k-points) on 16 vCPUs (AMD EPYC), summing to 1.8 min.", "Together these used 44 vCPU-minutes."]}}